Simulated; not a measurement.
{"formula": "Ag5CuF8", "space_group": "R3m", "property": "band gap", "method": {"name": "HSE06, without phonons or spin–orbit coupling", "program": "dft", "known_error": "In our tests HSE06 left no gap in two magnets that are measured to have one of about 1 eV or more."}, "notes": ["The calculation keeps the crystal's symmetry, so it could miss a gap that needs orbitals or charges to order, or atoms to pair.", "The remaining notes are on the crystal's structure and ground state.", "Without a U, r²SCAN can turn an insulating oxide or halide with moments into a metal.", "r²SCAN can give a metal moments that are too large, or that the real one lacks, and can choose the wrong order."], "caution": "The crystal's structure or ground state is in some doubt; see the notes after the results.", "structure": {"cell": {"a": 6.462, "c": 17.648}, "sites": [["Ag", "3a", 0, 0, 0], ["Ag", "3a", 0, 0, 0.3401], ["Ag", "9b", 0.1505, 0.8495, 0.8165], ["Cu", "3a", 0, 0, 0.6032], ["F", "3a", 0, 0, 0.2184], ["F", "3a", 0, 0, 0.7069], ["F", "9b", 0.1669, 0.8331, 0.5746], ["F", "9b", 0.1726, 0.8274, 0.0832]], "relaxed_in": "r²SCAN", "starting_structure": "a calculated one from the Alexandria database"}, "values": {"band_gap_eV": 0.0, "sizes_of_the_largest_moments_within_atomic_spheres_μB": {"Cu": 0.81, "Ag": 0.2}}, "ground_state": {"method": "r²SCAN", "program": "dft", "energy_above_hull_meV_per_atom": 135, "band_gap_eV": 0.0, "magnetic_order": "antiferromagnetic"}, "notes_on_the_results": {"notes": ["The bands touch, cross or nearly do, so any gap is under 0.05 eV.", "The band edges aren't followed once the gap has closed, so how far the bands overlap or have crossed is unknown.", "The remaining notes are on the crystal's structure and ground state.", "The crystal's relaxation began in space group F-43m with 14 atoms in the primitive cell, and didn't keep that symmetry.", "Another structure of this formula, one from Alexandria in space group I-4, lies 111 meV per atom below the crystal.", "Against the structure on which the magnetic orders were first compared, the lowest one's relaxation strains the crystal by up to 6.6% and shifts atoms by up to 0.35 Å.", "The Cu ions lie on a symmetry axis and, by a rough count from the net moment, may have their d level partly filled. Uniform strains that split it led to no clearly lower state, but no run started from a Jahn–Teller distortion that alternates from ion to ion. So r²SCAN could have missed a gap that needs such a distortion, or an order of the orbitals or charges."]}, "run_times": {"this_property": ["HSE06 single point with band energies, 2 runs (28 atoms, 49 k-points, bands at 7 k-points, spin-polarised): 3.0 to 3.2 min each on 32 vCPUs (AMD EPYC).", "PBEsol+U single point, 2 runs (28 atoms, 16 k-points, spin-polarised): 15 to 22 s each on 4 vCPUs (AMD EPYC).", "PBEsol+U search for the lowest filling of the orbitals (28 atoms, 16 k-points, spin-polarised, light settings): 2.8 min on 4 vCPUs (AMD EPYC).", "Together these used 3.5 vCPU-hours."]}}